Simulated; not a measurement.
{"formula": "Mn5Pt6Al", "space_group": "Cmmm", "property": "relaxed structure and formation energy", "method": {"name": "r²SCAN", "program": "our DFT code", "known_error": "On magnetic metals in our tests, it missed measured formation enthalpies by 0.08 eV per atom and volumes by 2% on average. Its competing phases and elements may have used any of our builds. Put on one zero, their energies agreed within 0.13 meV per atom in nine of ten, but about one magnetic run in fifty ended in another state."}, "notes": ["A learned potential took the relaxation's first steps, and DFT finished it. No distortion of lower symmetry was looked for, except any that an order of spins or orbitals brings, so the crystal may be unstable against one.", "The values with spin–orbit coupling rest on a further run, with no atom moved and the spins started along c. All the others leave it out. In our tests on six compounds, our DFT code and VASP differed by 0.01 eV per atom on average in the coupling's effect on the formation energy.", "The hull is built from a list of measured and predicted phases of these elements, in the same method. Most of those were relaxed by a learned potential and then loosely by DFT, which in a few left the potential's cell as it was.", "In our tests the cohesive energies of 22 transition metals missed by 0.4 eV per atom on average, and a compound carries its elements' errors in proportion.", "The states at the Fermi level are averaged over about 0.1 eV.", "A label such as Mn1 counts that element's sites, in the structure's order.", "The formation energy is relative to antiferromagnetic δ-Mn (lower in r²SCAN than its usual form), fcc Pt and fcc Al.", "Our list of phases has no other structure of this formula, so none was compared.", "r²SCAN can give a metal moments that are too large, or that the real one lacks, and can choose the wrong order.", "r²SCAN's large moments on Mn made several metals' volumes over 5% too large in our tests."], "caution": "Some of these results are doubtful; see the notes after them.", "values": {"formation_energy_eV_per_atom": -0.798, "energy_above_hull_meV_per_atom": 20, "cohesive_energy_eV_per_atom": 5.28, "band_gap_eV": 0.0, "states_at_fermi_level_per_eV_per_atom": 0.26, "unenhanced_sommerfeld_coefficient_mJ_per_K2_per_mol_of_atoms": 0.6, "density_g_per_cm3": 13.85, "volume_Å3_per_atom": 14.71, "magnetic_order": "antiferromagnetic", "kind_of_order_is_decided_in_this_method": true, "net_moment_μB_per_formula_unit": 0.0, "formation_energy_with_spin_orbit_eV_per_atom": -0.773, "band_gap_with_spin_orbit_eV": 0.0, "states_at_fermi_level_with_spin_orbit_per_eV_per_atom": 0.27, "dimensions_of_bonding": 3, "is_polar": false, "nearest_neighbours_Å": {"Pt–Al": 2.66, "Mn–Pt": 2.68}, "neighbours": {"Mn1": "8 Pt (4 at 2.71 and 4 at 2.75 Å) and 4 Mn at 2.87 Å [cuboctahedron]", "Mn2": "8 Pt (4 at 2.72, 2 at 2.74 and 2 at 2.75 Å) and 4 Mn (2 at 2.87 and 2 at 2.88 Å) [cuboctahedron]", "Mn3": "8 Pt (4 at 2.68 and 4 at 2.69 Å), 2 Mn at 2.83 Å and 2 Al at 2.89 Å [cuboctahedron]", "Pt1": "2 Al at 2.66 Å, 6 Mn (2 at 2.68 and 4 at 2.75 Å) and 4 Pt at 2.86 Å [cuboctahedron]", "Pt2": "1 Al at 2.67 Å, 7 Mn at 2.68 to 2.74 Å and 4 Pt (2 at 2.86 and 2 at 2.90 Å) [cuboctahedron]", "Al": "8 Pt (4 at 2.66 and 4 at 2.67 Å) and 4 Mn at 2.89 Å [cuboctahedron]"}, "lowest_mixture_of_other_formulas": [{"formula": "MnPt", "space_group": "P4/mmm", "share_of_atoms": 0.833, "formation_energy_eV_per_atom": -0.76, "structure_is_from": "the Materials Project"}, {"formula": "PtAl", "space_group": "P2_13", "share_of_atoms": 0.167, "formation_energy_eV_per_atom": -1.11, "structure_is_from": "the Materials Project"}], "energy_above_that_mixture_meV_per_atom": 20}, "structure": {"cell": {"a": 4.058, "b": 12.179, "c": 7.145}, "sites": [["Mn", "2a", 0, 0, 0], ["Mn", "4i", 0, 0.3337, 0], ["Mn", "4j", 0, 0.3309, 0.5], ["Pt", "4l", 0, 0.5, 0.2597], ["Pt", "8n", 0, 0.1652, 0.2535], ["Al", "2d", 0, 0, 0.5]], "relaxed_in": "r²SCAN", "before_relaxation": {"source": "a calculated one from the Alexandria database", "space_group": "Cmmm", "cell": {"a": 4.118, "b": 12.329, "c": 7.091}, "sites": [["Mn", "2a", 0, 0, 0], ["Mn", "4i", 0, 0.333, 0], ["Mn", "4j", 0, 0.3333, 0.5], ["Pt", "4l", 0, 0.5, 0.2576], ["Pt", "8n", 0, 0.1656, 0.2559], ["Al", "2d", 0, 0, 0.5]]}}, "notes_on_the_results": {"notes": ["In its magnetic order, a distortion strains the crystal by up to 0.5% and shifts atoms by up to 0.02 Å, which is averaged out in the structure that is given."]}, "run_times": {"relaxation_and_ground_state": ["The learned potential PET-OMat, first guess at the structure, which DFT may not use (12 atoms): 10 s on 4 vCPUs (AMD EPYC).", "Our DFT code, r²SCAN single point, 12 runs (12 atoms, spin-polarised): from 20 s (48 k-points) to 49 s (192 k-points, light settings) on 4 vCPUs (Intel Xeon), summing to 8.3 min.", "Our DFT code, r²SCAN single point, 26 runs (spin-polarised): from 8 s (24 atoms, 96 k-points, light settings) to 78 s (24 atoms, 288 k-points) on 16 vCPUs, summing to 13 min.", "Our DFT code, r²SCAN relaxation, 7 runs (spin-polarised): from 27 s (12 atoms, 216 k-points, 6 steps) to 77 s (24 atoms, 120 k-points, 6 steps) on 16 vCPUs, summing to 5.7 min.", "Our DFT code, r²SCAN single point with band energies (24 atoms, 288 k-points, bands at 176 k-points, spin-polarised): 2.6 min on 16 vCPUs (Intel Xeon).", "Our DFT code, r²SCAN single point with density of states (24 atoms, 48 k-points, 384-point k-mesh for the density of states, spin-polarised): 56 s on 16 vCPUs (Intel Xeon).", "Our DFT code, r²SCAN+SOC single point with density of states (24 atoms, 48 k-points, 384-point k-mesh for the density of states): 5.8 min on 16 vCPUs (Intel Xeon).", "Together these used 7.9 vCPU-hours."]}}